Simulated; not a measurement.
{"formula": "YBi2Cu2O4Se2", "space_group": "I4/mmm", "property": "electric field gradients and quadrupole couplings", "method": {"name": "r²SCAN", "program": "dft", "known_error": "In our tests on 74 crystals, 83 quadrupole couplings of various elements lay typically 10% from the measured ones, and within 25% four times in five, though small ones can be far off."}, "notes": ["The gradients are for atoms at rest. Vzz is the tensor's principal value of largest size. A coupling is the size of eQVzz/h, for the isotope's tabulated quadrupole moment Q (Stone, IAEA, INDC(NDS)-0833, 2021, and for Bi arXiv:2503.19488). The gradients are calculated with harder PAW data than usual, which can change the gradients at elements other than Bi by about a tenth.", "Spin–orbit coupling is left out, which can move the gradients at and beside Bi. In our tests it moved some heavy elements' by next to nothing, and Bi's in Bi₂Se₃ by over half."], "caution": "Some of these results are doubtful; see the notes after them.", "structure": {"cell": {"a": 3.865, "c": 24.866}, "sites": [["Y", "2a", 0, 0, 0], ["Bi", "4e", 0, 0, 0.3998], ["Cu", "4d", 0, 0.5, 0.25], ["O", "8g", 0, 0.5, 0.0555], ["Se", "4e", 0, 0, 0.1896]], "relaxed_in": "r²SCAN", "starting_structure": "a measured one from the Crystallography Open Database"}, "values": {"sites": {"Y": {"Vzz_1e21_V_per_m2": -2.29, "asymmetry": 0.0}, "Bi": {"Vzz_1e21_V_per_m2": -24.3, "asymmetry": 0.0, "Vzz_axis": "along c", "isotope": "209Bi", "quadrupole_coupling_size_MHz": 248, "highest_NQR_line_MHz": 41.4}, "Cu": {"Vzz_1e21_V_per_m2": 2.14, "asymmetry": 0.0, "isotope": "63Cu", "quadrupole_coupling_size_MHz": 11.4, "highest_NQR_line_MHz": 5.69}, "O": {"Vzz_1e21_V_per_m2": 6.44, "asymmetry": 0.96, "isotope": "17O", "quadrupole_coupling_size_MHz": 3.99, "highest_NQR_line_MHz": 1.06}, "Se": {"Vzz_1e21_V_per_m2": -6.41, "asymmetry": 0.0}}}, "ground_state": {"method": "r²SCAN", "program": "dft", "energy_above_hull_meV_per_atom": 0, "magnetic_order": "none"}, "notes_on_the_results": {"notes": ["By Löwdin's projections, Bi's p orbital along the axis of Vzz holds 0.68 electrons, and the two across it 0.55 each on average. These counts move charge from anions to cations, so they compare only between sites with like neighbours, and to about 0.03 electron. So small an imbalance says little about the gradient.", "At Y, Cu, O and Se, a coarser mesh of k-points may change the gradient by up to a quarter, or by 0.04 × 10²¹ V/m² where it is small.", "Where the asymmetry is near 1, Vzz's sign and axis say little.", "The remaining notes are on the crystal's structure and ground state.", "The ground state's Fermi level lies about 0.4 eV below a gap of about 0.5 eV, with 1 hole between them for every 11 atoms."]}, "run_times": {"this_property": ["r²SCAN single point with electric field gradients (11 atoms, 1,152 k-points, 800 eV cutoff): 43 s on 16 vCPUs (AMD EPYC).", "r²SCAN single point with electric field gradients (11 atoms, 484 k-points, 800 eV cutoff): 65 s on 4 vCPUs (AMD EPYC).", "r²SCAN single point (11 atoms, 484 k-points): 34 s on 4 vCPUs (AMD EPYC).", "Together these used 18 vCPU-minutes."]}}